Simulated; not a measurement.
{"formula": "Si", "space_group": "Fd-3m", "property": "a dopant's or impurity's charge states, levels and formation energy", "of": {"defect": "interstitial O"}, "series": ["Guests between the atoms in Si (Fd-3m)", "O between the atoms in different crystals"], "results": {"r²SCAN": {"method": {"name": "r²SCAN supercell at one k-point, searched from several starting structures in PBEsol, corrected for its size, and set against HSE06's band edges, with the energies of the states that are stable or nearly so from a larger supercell of 128 atoms at four k-points", "program": "VASP 6.6.1 for the supercells and the alignment of the band edges, and our DFT code for the host's permittivities, gap in HSE06 and competing phases, with our own scripts for the search, the relaxations and the size correction", "known_error": "As it's run here, against 10 measured levels of interstitials (all in Si or Ge), this method was 0.08 eV off on average, or 7% of the gap (18% at worst), where guessing mid-gap is 27% off. Any that it didn't find in the gap (2) count as at its edge. That passed our mark. The tests of the method as it's run here weren't blind: the calculation, and our rules for which values count, were refined after results on those cases had been seen, though nothing was fitted to them. Formation energies were checked only for 8 interstitial 3d metals in Si, and were 0.43 eV (16%) from measured ones on average, and mostly too low.", "formation_energies": "They are VASP's, all raised by 0.09 eV, which is our DFT code's difference from it on single points at a charge of 0, each with its own elements. That is because VASP's PAW files here are lighter."}, "values": {"host_band_gap_in_HSE06_eV": 1.14, "stable_charges": [0], "further_charges_may_be_stable": true, "transition_levels": [], "formation_energy_with_fermi_level_at_valence_band_top_eV": {"0": 1.89}, "formation_energy_with_fermi_level_in_mid_gap_eV": 1.89, "growth_for_these_energies": {"favours_the_defect": "most", "chemical_potentials_from_elements_at_0_K_eV": {"O": -4.53}, "in_equilibrium_with": ["solid SiO₂ from the Materials Project"]}}, "bader_charges": {"method": "Bader's partition of r²SCAN's density in our DFT code, on VASP's structures and spins, in units of e. They are usually much smaller than formal charges.", "doubt": "For this defect, or for many in silicon, our DFT code warned of the partition, or left some electrons in basins without a nucleus. So all these charges may be far off.", "by_the_cell's_charge": {"0": {"guest": -1.7, "nearest_neighbours": [{"element": "Si", "count": 2, "mean_charge": 0.81, "in_the_perfect_crystal": 0.0}]}}}, "second_code": {"method": "Our DFT code repeated the stable states in r²SCAN as single points on VASP's structures and spins, with its own PAW files and its own energies of the elements. It then searched each for a lower electronic state, with the spin free and the atoms held. The structures, the band edges, any change in a larger supercell and any hydrogen-like estimate are taken from the first calculation, so those aren't checked.", "formation_energy_from_the_elements_in_mid_gap": {"VASP_eV": -2.73, "dft_eV": -2.64, "difference_as_percent": 3.4}, "search_by_charge": {"0": "It found no state more than 0.05 eV lower."}}}, "HSE06": {"method": {"name": "HSE06 supercell at one k-point, with the atoms relaxed from where r²SCAN left them after a search in PBEsol, and corrected for its size, with r²SCAN's changes of energy in a larger supercell of 128 atoms at four k-points", "program": "Our DFT code, after the semilocal runs in VASP 6.6.1, with our own scripts for the search, the relaxations and the size correction", "known_error": "As it's run here, against 9 measured levels of interstitials (all in Si or Ge), this method was 0.13 eV off on average, or 12% of the gap (28% at worst), where guessing mid-gap is 26% off. Any that it didn't find in the gap (2) count as at its edge. That missed our pass mark, since it lacked over a fifth of the levels. It gave no value for 1 more. The tests of the method as it's run here weren't blind: the calculation, and our rules for which values count, were refined after results on those cases had been seen, though nothing was fitted to them."}, "values": {"host_band_gap_eV": 1.14, "stable_charges": [0], "further_charges_may_be_stable": true, "transition_levels": []}}, "DD-RSH-CAM": {"method": {"name": "DD-RSH-CAM supercell at one k-point, with the atoms relaxed from where r²SCAN left them after a search in PBEsol, and corrected for its size, with r²SCAN's changes of energy in a larger supercell of 128 atoms at four k-points", "program": "Our DFT code, after the semilocal runs in VASP 6.6.1, with our own scripts for the search, the relaxations and the size correction", "known_error": "As it's run here, against 9 measured levels of interstitials (all in Si or Ge), this method was 0.23 eV off on average, or 20% of the gap (54% at worst), and mostly too high, where guessing mid-gap is 26% off. Any that it didn't find in the gap (2) count as at its edge. That missed our pass mark, since it lacked over a fifth of the levels. It gave no value for 1 more. The tests of the method as it's run here weren't blind: the calculation, and our rules for which values count, were refined after results on those cases had been seen, though nothing was fitted to them."}, "values": {"host_band_gap_eV": 1.09, "stable_charges": [0], "further_charges_may_be_stable": true, "transition_levels": []}}}, "agreement": "The functionals r²SCAN, HSE06 and DD-RSH-CAM agree that this defect stays neutral, with no donor or acceptor level. Further charges may be stable in each. These results aren't independent: the hybrids start from r²SCAN's structures and spins, or from each other's, and try no other charge, and r²SCAN takes HSE06's band edges.", "formation_energy_from_the_elements_in_mid_gap": {"about": "The guest comes from its element at 0 K, and any atom that it replaces returns to its own, so no compound limits their chemical potentials. The Fermi level is in the middle of HSE06's gap, and each method has its own lowest charge there. The elements have r²SCAN's structures and magnetic orders in each method, but for weak moments and moves worth under 0.05 eV, and any change that r²SCAN found in a larger supercell is added in each. Unless it's noted otherwise, the r²SCAN and rev-vdW-DF2 values are VASP's, shifted by our DFT code's difference from it on single points in r²SCAN. The HSE06 value comes from the same code and supercells as its levels, with no dispersion forces. The rev-vdW-DF2 value comes from single points in VASP on r²SCAN's structures and spins, at each charge within 0.5 eV of the lowest in r²SCAN. HSE06's and rev-vdW-DF2's formation energies haven't been checked against measurements.", "r²SCAN": {"program": "VASP, shifted towards our DFT code", "charge": 0, "energy_eV": -2.64}, "HSE06": {"program": "our DFT code", "charge": 0, "energy_eV": -2.47, "by_charge_with_fermi_level_at_valence_band_top_eV": {"0": -2.47}}, "rev-vdW-DF2": {"program": "VASP, shifted towards our DFT code", "charge": 0, "energy_eV": -2.59}, "agreement": {"on_the_sign": "they agree", "spread_eV": 0.17, "spread_as_percent_of_the_mean_size": 7}}, "explaining_quantities": {"about": "These are for the first supercell, and the charges that came out stable, except those whose energy is only an estimate. Each functional relaxes from the last one's structure, and stops once it's predicted to gain under 8 meV more (16 in r²SCAN, after its first step), so distances may be a few hundredths of an Å off its own minimum, or still the last one's. One k-point can split bonds that should be equal, by as much as 6% for a soft centre in a narrow gap, and so a splitting of that size doesn't show a real distortion. A guest's move off its site may be false too. Orbitals are Kohn–Sham ones at the supercell's one k-point, which misses the band edges, and count from that functional's own valence-band top with no correction for the cell's charge, so they aren't transition levels. The nearest atoms needn't all be bonded.", "host_band_edges_on_r²SCAN's_structure_with_the_mean_potentials_aligned": {"r²SCAN": {"valence_band_top_eV": 0.0, "conduction_band_bottom_eV": 0.79}, "HSE06": {"valence_band_top_eV": -0.26, "conduction_band_bottom_eV": 0.88}}, "host_static_permittivity_in_r²SCAN_principal_values": [11.7, 11.7, 11.7], "r²SCAN": {"moments_and_shares": "within VASP's atomic spheres", "by_charge": {"0": {"no_atom_moved_in_this_functional": true, "nearest_atoms_Å": {"Si": [1.64, 1.65, 2.78, 2.98]}, "largest_move_of_a_host_atom_Å": 0.41, "the_cell's_moment_μB": 0, "highest_filled_orbital": {"eV": -0.25, "percent_on_the_guest": 0}, "lowest_empty_orbital": {"eV": 1.27, "percent_on_the_guest": 1}}}}, "HSE06": {"moments_and_shares": "Hirshfeld's and Voronoi's, in our DFT code", "by_charge": {"0": {"nearest_atoms_Å": {"Si": [1.63, 1.64, 2.79, 2.97]}, "largest_move_of_a_host_atom_Å": 0.39, "the_cell's_moment_μB": 0, "highest_filled_orbital": {"eV": -0.32, "percent_on_the_guest": 0}, "lowest_empty_orbital": {"eV": 1.65, "percent_on_the_guest": 0}}}}, "DD-RSH-CAM": {"moments_and_shares": "Hirshfeld's and Voronoi's, in our DFT code", "by_charge": {"0": {"nearest_atoms_Å": {"Si": [1.6, 1.61, 2.79, 2.97]}, "largest_move_of_a_host_atom_Å": 0.37, "the_cell's_moment_μB": 0, "highest_filled_orbital": {"eV": -0.3, "percent_on_the_guest": 0}, "lowest_empty_orbital": {"eV": 1.58, "percent_on_the_guest": 0}}}}}, "structure": {"host": {"relaxed_in": "r²SCAN", "relaxed_by": "our DFT code", "origin_choice": 2, "cell": {"a": 5.444}, "sites": [["Si", "8a", 0.125, 0.125, 0.125]], "starting_structure": "a measured one from the Crystallography Open Database"}, "defect_in_r²SCAN": {"supercell_vectors_Å": [[8.167, -8.167, 0.0], [8.167, 0.0, 8.167], [0.0, -8.167, 8.167]], "the_16_nearest_atoms_from_the_guest_by_charge_Å": {"0": [["Si", 0.7, -0.71, -1.3], ["Si", -1.11, 1.1, 0.53], ["Si", 1.96, -1.97, 0.19], ["Si", 0.4, 2.4, 1.72], ["Si", -2.41, -0.42, 1.72], ["Si", 1.82, 0.92, -2.52], ["Si", -0.93, -1.83, -2.51], ["Si", -2.26, 2.25, -1.13], ["Si", 3.13, -0.45, 1.57], ["Si", 0.44, -3.14, 1.57], ["Si", 1.77, 0.91, 2.94], ["Si", -0.92, -1.78, 2.94], ["Si", 3.14, 2.27, -1.1], ["Si", -2.28, -3.15, -1.1], ["Si", 1.78, 3.63, 0.26], ["Si", -3.65, -1.79, 0.26]]}}}, "notes": {"on all the methods": ["Charges from 0 to −2 were calculated, in a supercell of 54 atoms whose images lie 11.5 Å apart. There, at one mean-value k-point, away from Γ, VASP relaxed 24 defect structures with PBEsol, and then, with r²SCAN, the best at each charge that the defect held. A relaxation stops, often at its first step in the second functional, once it is predicted to gain under 4 meV more in the first or 8 meV in the second (16 after its first step), and that gain is counted. One that runs out of steps may have up to 50 meV left. The size correction (after Kumagai and Oba) uses a static permittivity of 11.7. Of the structures in PBEsol, 12 began from random places, at a charge of 0. Where PBEsol left other forms near the best there, the lowest few were relaxed in r²SCAN too. Last, two in PBEsol began from the best structure of a nearby charge. That stage found no clearly lower state that is counted. Since the first supercell's size can decide between close structures, one more of them, at a charge of 0, was relaxed in r²SCAN in a larger one too. No clearly lower state came of that.", "No run was made at a positive charge, since the search stops where PBEsol shows no level of the defect's own for more holes, so such a state isn't ruled out.", "Only its likeliest places and some random ones were calculated, so a lower one may have been missed.", "A guest that takes a host atom's site, and leaves that atom between the others, can count as this defect too, but the search often misses such forms. The values aren't compared with those of the two as separate defects, which may cost less.", "Only the nearest neighbours are listed, so longer bonds may be left out.", "Every value leaves out spin–orbit coupling, which in r²SCAN narrows the host's gap by 0.02 eV (2%).", "The host was relaxed with its symmetry kept. On a coarser k-mesh that both codes took, VASP's gap with the supercell's PAW files differs from our DFT code's in HSE06 by +0.010 eV (+0.9%), and in DD-RSH-CAM by +0.034 eV (+3.1%).", "DD-RSH-CAM's share of exact exchange comes from the electronic permittivity in r²SCAN, and wasn't made self-consistent. Fitted to the screening in the random-phase approximation on r²SCAN's bands, its inverse range is 1.23 Å⁻¹.", "The search can still miss a lower structure. In 91 settled defects of a random sample, twelve further random starting structures at each charge that they held lowered the least energy at some Fermi level by over 0.1 eV in 11, in r²SCAN's first supercell. The median of those falls was 0.4 eV (17% of the gap), and the largest 1.9 eV. Counting unstable charges too, 27 of 424 states fell by over 0.1 eV. This record's values include no such further random structures.", "To scale any error here, 0.1 eV is 8.8% of this crystal's gap in HSE06. The tests and other runs of ours that the methods' notes cite mostly used earlier builds of the programs."], "on r²SCAN": ["Aligned by the mean electrostatic potential, HSE06's valence-band top lies 0.26 eV below r²SCAN's, and its conduction-band bottom 0.09 eV above r²SCAN's, whose gap is 0.79 eV with the supercell's settings. Unless it is said below, a deep level stays put while those edges move, so its depth changes by that edge's shift.", "With r²SCAN, VASP also relaxed the states that are stable or nearly so in a larger supercell, of 128 atoms whose images lie 15.4 Å apart, and corrected them likewise. That changed their energies by +0.31 eV at 0. In that cell they and the perfect crystal were last relaxed with four k-points in place of one, which by itself changed their energies by up to 0.18 eV. The results include those changes, while the structures are the first cell's. Any other charge takes the change of the nearest one that was repeated. Counting from the valence-band top, the first cell alone gave no level in the gap. A still larger cell might move the formation energy by up to as much again, either way.", "The defect is neutral at every Fermi level, with no level in the gap.", "At a charge of 0, it has 2 Si at 1.64 Å.", "From its element at 0 K, whatever else that would form, it costs 4.53 eV less.", "With the Fermi level at the valence-band top, the formation energy is 6.47 eV at a charge of −1 and 6.91 eV at −2. By these runs those charges are never stable, and in a larger cell the defect may not keep them.", "O₂ is taken as no richer than at 1000 K and 1 bar, and all else is at 0 K.", "The chemical potentials rest on energies at 0 K in r²SCAN, by our DFT code, of the elements, the host and any competing phases, each relaxed within its symmetry and searched for lower magnetic states in small cells. Those phases were picked from lists of known and predicted crystals by earlier calculations and learned potentials' estimates, so one may have been missed. Unmeasured cells that seem to be only the host with a little of the guest weren't counted."], "on HSE06": ["Our DFT code then relaxed the perfect cell and three of the defect's structures in HSE06, on the same lattice. The perfect cell's atoms hardly moved. The valence-band top is the perfect cell's highest level, moved by HSE06's step from its k-point to the true top, and the gap of 1.1 eV is HSE06's by our DFT code.", "At each structure's end our DFT code searched for a lower electronic state, with the net spin free. The atoms were held in that search, so it can miss a state that is lower only once they have moved. For the states that count it found none more than 0.03 eV lower.", "With r²SCAN, VASP also relaxed the states that are stable or nearly so in a larger supercell, of 128 atoms whose images lie 15.4 Å apart, and corrected them likewise. That changed their energies by +0.31 eV at 0. In that cell they and the perfect crystal were last relaxed with four k-points in place of one, which by itself changed their energies by up to 0.18 eV. HSE06 wasn't run in that cell, and its energies at those charges are given the same changes. Any other charge takes the change of the nearest one that was repeated.", "The defect is neutral at every Fermi level, with no level found in the gap. No positive state was found to be stable in the gap. No negative state was found to be stable in the gap.", "Counting from the valence-band top, the study from r²SCAN's energies, in the same gap, has no level in the gap.", "At a charge of 0, it has 2 Si at 1.63 Å.", "The defect's own relaxation in HSE06 gained 0.02 eV at 0, 0.01 eV at −1 and 0.01 eV at −2."], "on DD-RSH-CAM": ["Our DFT code then relaxed the perfect cell and three of the defect's structures in DD-RSH-CAM, on the same lattice. The perfect cell's atoms hardly moved. The valence-band top is the perfect cell's highest level, moved by DD-RSH-CAM's step from its k-point to the true top, and the gap of 1.1 eV is DD-RSH-CAM's by our DFT code. DD-RSH-CAM's share of exact exchange falls from 100% at short range to 8% at long range, which is the inverse of the crystal's electronic permittivity, and is half way between at 0.4 Å.", "At each structure's end our DFT code searched for a lower electronic state, with the net spin free. The atoms were held in that search, so it can miss a state that is lower only once they have moved. For the states that count it found none more than 0.03 eV lower.", "With r²SCAN, VASP also relaxed the states that are stable or nearly so in a larger supercell, of 128 atoms whose images lie 15.4 Å apart, and corrected them likewise. That changed their energies by +0.31 eV at 0. In that cell they and the perfect crystal were last relaxed with four k-points in place of one, which by itself changed their energies by up to 0.18 eV. DD-RSH-CAM wasn't run in that cell, and its energies at those charges are given the same changes. Any other charge takes the change of the nearest one that was repeated.", "The defect is neutral at every Fermi level, with no level found in the gap. No positive state was found to be stable in the gap. No negative state was found to be stable in the gap.", "Counting from the valence-band top, the study from r²SCAN's energies, in HSE06's gap of 1.1 eV, has no level in the gap.", "At a charge of 0, it has 2 Si at 1.61 Å.", "The defect's own relaxation in DD-RSH-CAM gained 0.05 eV at 0, 0.07 eV at −1 and 0.06 eV at −2."]}, "run_times": ["HSE06 single point, with a search for lower states, in our DFT code (54 atoms): 12 s on one H100.", "HSE06 relaxation, with a search for lower states, in our DFT code, 3 runs (54 to 55 atoms): 12 to 22 s each on one H100.", "HSE06 band edges of the host in our DFT code (2 atoms): 6 s on 16 vCPUs (AMD EPYC).", "HSE06 relaxation, with a search for lower states, in our DFT code (55 atoms): 12 s on one H200.", "DD-RSH-CAM single point, with a search for lower states, in our DFT code (54 atoms): 25 s on one H100.", "DD-RSH-CAM relaxation, with a search for lower states, in our DFT code (54 atoms): 16 s on one H200.", "DD-RSH-CAM band edges of the host in our DFT code (2 atoms): 8 s on 16 vCPUs (AMD EPYC).", "DD-RSH-CAM relaxation, with a search for lower states, in our DFT code, 3 runs (55 atoms): 22 to 29 s each on one H100.", "HSE06 single point of a reference in our DFT code (2 atoms): 10 s on 8 vCPUs (AMD EPYC).", "r²SCAN single point, with a search for lower states, in our DFT code, 2 runs (54 to 55 atoms): 28 to 46 s each on 8 vCPUs (AMD EPYC).", "r²SCAN single point of a reference in our DFT code (2 atoms): 9 s on 8 vCPUs (AMD EPYC)."]}